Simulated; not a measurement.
{"material": "amorphous Ta₀.₈Ti₀.₂O₂.₄ on Si", "family": "amorphous insulators on silicon, germanium and other cubic channels", "design": {"channel": "Si", "host": "Ta", "guest": "Ti", "share": 0.2, "nitrogen": 0}, "what": "one cell of amorphous Ta₀.₈Ti₀.₂O₂.₄", "formula": "Ta24Ti6O72", "method": "Quenched from the melt with the learned potential PET-MAD, which also gave the vibrations, and relaxed with its cell in r²SCAN (our DFT code). The gap with vibrations is from one snapshot, so its difference from the gap at rest is noisy. A gap is at Γ. It passes over one filled level for every 20 anions, and up to as many empty ones that are spread over fewer than ten atoms. The optical permittivity is from r²SCAN in VASP.", "check_against_measurements": {"summary": "This method failed its check, against internal photoemission from one group on 12 channels and photoemission from seven groups on silicon. Between channels, a change in the insulator's conduction edge over the channel's valence edge was 0.68 eV off (root mean square), where 0.5 was allowed and predicting no change gives 0.70. A change of insulator was 0.69 eV off for electrons, against 0.64, and 0.87 for holes, against 0.92. Without silica, both were about twice as far off as predicting no change. Against internal photoemission, the conduction edges of insulators other than silica lay 0.5 eV too low on silicon, on average, and 0.5 eV too high on germanium. Barriers for holes were 0.7 eV too high on average, and Al₂O₃'s and HfO₂'s on silicon 0.9 to 2.3 eV too high. Nine of the alloy channels weren't compared, SiGe among them. The channel's gap, which the barrier for electrons subtracts, is unchecked, as are the density, the permittivity and the bonds.", "properties": {}}, "caveats": ["By our own rule, a cell is partly crystallised if its cations' strongest Bragg peak is over half a perfect crystal's. Glassy ones have 0.15 to 0.4 of it, and some lie between.", "The hybrid's gaps of these glasses can miss those of real films by about 2 eV either way. Silica's is 9.9 eV against a measured 8.9 (Afanas'ev and Stesmans, 2000)."], "quench_ps": 13.8, "partly_crystallised": false, "density_g_cm3": 6.227, "optical_permittivity_zz": 4.093, "gap_ev": {"r2scan": 3.821, "hse06": 4.894, "dielectric_dependent_pbe0": 5.606, "dielectric_dependent_pbe0_with_vibrations": 5.371}, "cations": {"Ta": {"anions_around": 5.458, "median_bond_angstrom": 1.953}, "Ti": {"anions_around": 5.0, "median_bond_angstrom": 1.917}}, "largest_force_left_ev_angstrom": 0.035, "structure_from_learned_potential": {"lattice_angstrom": [[11.53, 0.0, 0.0], [0.0, 11.53, 0.0], [0.0, 0.0, 11.53]], "sites_fractional": [["O", 0.351, 0.9285, 0.1709], ["Ta", 0.6385, 0.8778, 0.6108], ["Ta", 0.2518, 0.2566, 0.5495], ["Ta", 0.4764, 0.4874, 0.2795], ["O", 0.9637, 0.6313, 0.1189], ["O", 0.2998, 0.9188, 0.7077], ["O", 0.6025, 0.5059, 0.645], ["Ta", 0.9932, 0.0945, 0.4454], ["Ta", 0.2033, 0.8943, 0.1015], ["O", 0.765, 0.3484, 0.3928], ["O", 0.583, 0.2977, 0.0182], ["O", 0.8696, 0.7657, 0.6699], ["Ta", 0.5261, 0.3515, 0.6883], ["Ti", 0.746, 0.8766, 0.3133], ["O", 0.8495, 0.1616, 0.456], ["O", 0.8951, 0.8077, 0.8952], ["O", 0.82, 0.269, 0.9671], ["O", 0.5259, 0.9657, 0.5377], ["Ta", 0.1438, 0.4479, 0.335], ["O", 0.6749, 0.083, 0.9739], ["Ti", 0.1667, 0.0141, 0.6686], ["Ta", 0.5197, 0.149, 0.9675], ["O", 0.7007, 0.4935, 0.9695], ["O", 0.593, 0.8607, 0.275], ["O", 0.0006, 0.5241, 0.3342], ["O", 0.6505, 0.706, 0.6035], ["O", 0.9389, 0.1554, 0.1163], ["O", 0.8999, 0.0404, 0.8643], ["O", 0.0982, 0.1429, 0.5638], ["Ta", 0.2205, 0.2383, 0.8694], ["O", 0.146, 0.3721, 0.4833], ["O", 0.5354, 0.2438, 0.8045], ["Ti", 0.8951, 0.9012, 0.7656], ["O", 0.3134, 0.5027, 0.3645], ["O", 0.3863, 0.0425, 0.3588], ["O", 0.0323, 0.9332, 0.6931], ["O", 0.7593, 0.0297, 0.3012], ["Ta", 0.0964, 0.1878, 0.1465], ["O", 0.0976, 0.3241, 0.246], ["O", 0.265, 0.1774, 0.1791], ["O", 0.4043, 0.3201, 0.5918], ["O", 0.2753, 0.3957, 0.9014], ["Ta", 0.8358, 0.0959, 0.9978], ["O", 0.4366, 0.5507, 0.0083], ["O", 0.5899, 0.653, 0.8548], ["O", 0.5878, 0.5297, 0.1684], ["Ta", 0.4009, 0.1841, 0.2639], ["O", 0.3727, 0.6958, 0.8101], ["O", 0.4359, 0.3447, 0.2195], ["Ta", 0.8289, 0.6868, 0.5372], ["O", 0.508, 0.753, 0.0828], ["O", 0.2728, 0.8736, 0.9507], ["Ti", 0.3398, 0.6616, 0.4337], ["O", 0.739, 0.7124, 0.0449], ["O", 0.1674, 0.0919, 0.8009], ["O", 0.4846, 0.1228, 0.124], ["O", 0.9637, 0.7181, 0.4548], ["O", 0.5237, 0.8239, 0.7228], ["O", 0.8259, 0.5283, 0.5862], ["Ta", 0.728, 0.3594, 0.0605], ["O", 0.6544, 0.313, 0.5898], ["O", 0.7329, 0.2416, 0.1869], ["O", 0.3541, 0.1781, 0.9308], ["O", 0.9669, 0.9365, 0.4456], ["O", 0.3062, 0.0964, 0.5764], ["Ta", 0.8864, 0.7886, 0.0581], ["Ta", 0.1332, 0.6387, 0.0862], ["Ta", 0.0952, 0.8229, 0.4172], ["O", 0.376, 0.8194, 0.3973], ["O", 0.1252, 0.8612, 0.2679], ["O", 0.8134, 0.4623, 0.1769], ["Ta", 0.7052, 0.4491, 0.5007], ["O", 0.3136, 0.2496, 0.3952], ["O", 0.7426, 0.8397, 0.4718], ["Ta", 0.5184, 0.6424, 0.7031], ["O", 0.5597, 0.4718, 0.4146], ["Ta", 0.3857, 0.872, 0.8317], ["O", 0.8478, 0.9446, 0.0805], ["O", 0.1289, 0.0328, 0.083], ["Ta", 0.7208, 0.1913, 0.3369], ["O", 0.1939, 0.9195, 0.5055], ["O", 0.765, 0.5927, 0.3891], ["Ta", 0.3348, 0.5431, 0.8908], ["O", 0.2582, 0.7283, 0.1412], ["O", 0.1132, 0.2543, 0.9929], ["O", 0.1824, 0.6045, 0.9367], ["O", 0.5645, 0.1898, 0.3557], ["O", 0.4361, 0.6536, 0.2881], ["O", 0.4079, 0.6494, 0.5739], ["Ti", 0.8681, 0.5777, 0.2588], ["O", 0.8406, 0.7709, 0.2385], ["O", 0.1848, 0.6811, 0.4399], ["O", 0.0641, 0.1146, 0.3076], ["Ta", 0.4498, 0.8084, 0.2219], ["Ti", 0.3668, 0.9681, 0.4857], ["Ta", 0.6058, 0.6214, 0.0153], ["O", 0.2145, 0.2916, 0.7108], ["O", 0.1779, 0.5174, 0.1784], ["O", 0.4777, 0.9917, 0.8886], ["O", 0.4372, 0.4902, 0.7636], ["O", 0.0645, 0.8031, 0.0537], ["O", 0.7464, 0.9546, 0.6997]]}, "structure_after_r2scan": {"lattice_angstrom": [[11.313, -0.093, 0.051], [-0.093, 12.013, -0.097], [0.051, -0.097, 11.346]], "sites_fractional": [["O", 0.3568, 0.921, 0.1619], ["Ta", 0.6373, 0.8725, 0.6117], ["Ta", 0.2499, 0.2478, 0.5521], ["Ta", 0.4723, 0.4876, 0.2815], ["O", 0.9604, 0.64, 0.152], ["O", 0.3031, 0.9136, 0.7054], ["O", 0.601, 0.5093, 0.6431], ["Ta", 0.988, 0.0956, 0.4522], ["Ta", 0.2014, 0.8921, 0.1015], ["O", 0.7755, 0.3561, 0.3931], ["O", 0.5856, 0.2935, 0.0168], ["O", 0.8773, 0.7676, 0.6588], ["Ta", 0.5234, 0.3581, 0.6885], ["Ti", 0.7409, 0.8976, 0.3152], ["O", 0.8489, 0.1709, 0.4659], ["O", 0.8971, 0.8116, 0.8922], ["O", 0.827, 0.2623, 0.9583], ["O", 0.5246, 0.9591, 0.5424], ["Ta", 0.1472, 0.4324, 0.3396], ["O", 0.6728, 0.0886, 0.9486], ["Ti", 0.1754, 0.0131, 0.6722], ["Ta", 0.5179, 0.1525, 0.9617], ["O", 0.704, 0.4848, 0.9707], ["O", 0.5914, 0.8641, 0.265], ["O", 0.0032, 0.5034, 0.3555], ["O", 0.6496, 0.7061, 0.6019], ["O", 0.9357, 0.1402, 0.1128], ["O", 0.9094, 0.0389, 0.8529], ["O", 0.0991, 0.1371, 0.5694], ["Ta", 0.2175, 0.2432, 0.8711], ["O", 0.1424, 0.3572, 0.486], ["O", 0.5319, 0.2526, 0.8014], ["Ti", 0.9005, 0.897, 0.7633], ["O", 0.308, 0.5059, 0.3712], ["O", 0.3919, 0.0455, 0.3531], ["O", 0.0433, 0.9277, 0.6936], ["O", 0.7536, 0.0453, 0.3096], ["Ta", 0.0954, 0.1784, 0.1473], ["O", 0.1012, 0.318, 0.2391], ["O", 0.2663, 0.1732, 0.1774], ["O", 0.4023, 0.319, 0.5901], ["O", 0.2665, 0.3982, 0.9034], ["Ta", 0.8353, 0.0922, 0.984], ["O", 0.437, 0.5437, 0.0077], ["O", 0.597, 0.6431, 0.8553], ["O", 0.5894, 0.5277, 0.1711], ["Ta", 0.4049, 0.1866, 0.2627], ["O", 0.373, 0.6904, 0.8154], ["O", 0.4327, 0.3458, 0.2249], ["Ta", 0.8252, 0.6911, 0.5284], ["O", 0.5109, 0.7399, 0.0799], ["O", 0.2652, 0.8606, 0.948], ["Ti", 0.3365, 0.6698, 0.4327], ["O", 0.748, 0.7014, 0.0522], ["O", 0.1754, 0.0952, 0.8027], ["O", 0.4897, 0.1257, 0.1215], ["O", 0.9561, 0.7242, 0.4322], ["O", 0.5263, 0.8164, 0.7316], ["O", 0.828, 0.5403, 0.5812], ["Ta", 0.7362, 0.3512, 0.0533], ["O", 0.6578, 0.3234, 0.5907], ["O", 0.7361, 0.2448, 0.1869], ["O", 0.353, 0.1884, 0.9333], ["O", 0.9608, 0.9429, 0.4525], ["O", 0.3127, 0.0959, 0.5773], ["Ta", 0.8813, 0.7995, 0.0631], ["Ta", 0.1307, 0.6403, 0.1018], ["Ta", 0.0889, 0.8324, 0.4171], ["O", 0.3793, 0.8211, 0.3934], ["O", 0.1252, 0.871, 0.2682], ["O", 0.8313, 0.4447, 0.168], ["Ta", 0.7079, 0.4534, 0.5014], ["O", 0.3099, 0.2435, 0.3941], ["O", 0.7371, 0.8377, 0.4683], ["Ta", 0.5167, 0.6407, 0.7054], ["O", 0.5606, 0.4704, 0.414], ["Ta", 0.3865, 0.8688, 0.8321], ["O", 0.8253, 0.9461, 0.0561], ["O", 0.1335, 0.0274, 0.0843], ["Ta", 0.7236, 0.2031, 0.3411], ["O", 0.1964, 0.9274, 0.5014], ["O", 0.7645, 0.5911, 0.379], ["Ta", 0.3283, 0.542, 0.8935], ["O", 0.2574, 0.7304, 0.1542], ["O", 0.1052, 0.2474, 0.9941], ["O", 0.1768, 0.6028, 0.9488], ["O", 0.5644, 0.2025, 0.361], ["O", 0.4374, 0.6513, 0.2902], ["O", 0.4068, 0.6541, 0.5725], ["Ti", 0.8787, 0.5504, 0.2652], ["O", 0.8507, 0.8248, 0.2339], ["O", 0.1819, 0.7004, 0.4437], ["O", 0.0584, 0.1183, 0.3108], ["Ta", 0.4474, 0.8015, 0.2177], ["Ti", 0.3681, 0.971, 0.4796], ["Ta", 0.6117, 0.6111, 0.0177], ["O", 0.207, 0.2912, 0.7118], ["O", 0.1715, 0.5195, 0.1864], ["O", 0.4644, 0.9946, 0.8891], ["O", 0.4302, 0.4926, 0.7602], ["O", 0.0588, 0.7975, 0.0588], ["O", 0.7489, 0.947, 0.6998]]}, "run_times": ["r²SCAN and HSE06 on the channel's crystal in our DFT code (8 atoms): 26 s on 16 vCPUs (Intel Xeon).", "melt, quench and vibrations of the glass with PET-MAD, 6 runs (102 atoms): 1,696 to 1,771 s each on 4 vCPUs (AMD EPYC).", "r²SCAN relaxation of the glass in our DFT code, 6 runs (102 atoms): 335 to 1,285 s each on 16 vCPUs (AMD EPYC, Intel Xeon).", "levels of the glass in our DFT code, once with HSE06 and twice with dielectric-dependent PBE0, 6 runs (102 atoms): 290 to 463 s each on 16 vCPUs (AMD EPYC, Intel Xeon).", "melt and quench of the insulator on the channel with PET-MAD, 10 runs (206 atoms): 514 to 910 s each on 16 vCPUs (AMD EPYC, Intel Xeon).", "r²SCAN relaxation of the stack in our DFT code, 10 runs (206 atoms): 145 to 740 s each on 16 vCPUs (AMD EPYC, Intel Xeon)."]}